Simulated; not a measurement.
{"fragment": "Sc(N(CH3)2)", "formula": "ScC2H6N", "face": "ScSi(010)", "about": "Part of a network of reactions for the thermal atomic layer deposition of ScSi on itself. The slab was cut from the crystal at rev-vdW-DF2's lattice (a = 3.975, b = 9.870, c = 3.658 Å), and is 7.6 Å thick, with its lowest 50% of atoms held and Sc and Si outermost. In rev-vdW-DF2 it had the lowest surface energy of 26 endings of 9 low-index faces that aren't polar, each in its smallest cell, at chemical potentials midway between those of the film's equilibria with its two neighbouring solids. In rev-vdW-DF2's tests of this slab with Cl, CO and an adatom, a finer k-mesh than the energies' moved an energy of adsorption by up to 0.01 eV (0.6%), a wider cell (where the site was the same) by 0.007 eV (0.3%), and more held layers by 0.02 eV (1.1%), where the percentages are of those energies' mean size. Its low work function can bring the program's warning of density in the vacuum, but 7.5 Å more vacuum moved the energies of HN(CH₃)₂, CH₃ and Br by at most 0.001 eV (0.1% of their binding).", "method": "Plane-wave PAW DFT. rev-vdW-DF2 made the structures and vibrations, from starts that learned potentials proposed, and r²SCAN+rVV10, optB88-vdW and RPBE are single points on those structures. optB88-vdW is close kin to rev-vdW-DF2, so their agreement shows little, and RPBE has no dispersion, so it binds large fragments too weakly. A star marks what is adsorbed. Each fragment is alone in its cell on a clean face, where a film that grows is crowded and rough. Energies are electronic, with no zero-point energy unless they say so. The slab is Sc32Si32, with its lowest 32 atoms held, in a cell of 1.16 nm² by 27.5 Å, with a dipole correction. Its k-mesh is 2×2 shifted for structures and 3×3 for energies, which are extrapolated from a Gaussian smearing of 0.2 eV. Each energy had a search for lower electronic states. rev-vdW-DF2's also tested for a magnet, and the other methods have spin only where it found one. Free molecules and solids were relaxed in rev-vdW-DF2 too, in cells and meshes of their own, and each method has one cutoff for them and the slab. Atoms count as bonded within 1.22 times the sum of their covalent radii plus 0.1 Å, and hollows of different stacking aren't told apart. Wavenumbers are with the slab held still, so by the reduced mass the stretch of a bond to one of its atoms is too low, by up to about half where that atom is much the lighter.", "search": "The learned potential PET-MAD relaxed 112 starts, which were made by docking it at random sites. It then tried 64 changes to the lowest. Another learned potential relaxed 144 more starts. DFT relaxed 4 of the proposed structures.", "known_errors": ["Against 9 binding energies of H, O and small molecules on Ru, Rh and Ir, derived from measurements, the mean absolute error was 0.33 eV (29% of the mean size) in rev-vdW-DF2, 0.49 (43%) in r²SCAN+rVV10, 0.33 (29%) in optB88-vdW and 0.29 (25%) in RPBE. In rev-vdW-DF2, all of them were too strong. RPBE's error is mostly that of NH₃ and two alkanes, which it binds too weakly or not at all. In rev-vdW-DF2, 7 differences between them of over 0.2 eV (0.61 on average) were 25% off, and 100% had the right sign. So rev-vdW-DF2 missed our pass mark (0.2 eV and 25%, with differences under 50% off and 85% right in sign). Trends between faces are barely tested. No measured case had a halogen, a precursor or a large ligand, or was on Mo or a compound.", "In all 26 whole reactions that were checked against tabulated enthalpies (of metal halides, carbonyls and RuO₄), all four methods put the way from the gaseous precursor to the film too far uphill, by a mean 1.6 to 1.9 eV a molecule (47% to 57% of the mean size). Their spread doesn't show this error, and how it's shared among the steps is unknown.", "A random 75 early fragments were searched again, about three times as hard and from another seed. In rev-vdW-DF2 that found a state over 0.1 eV lower (3% of a mean formation energy) in 6 of them, by at most 0.8 eV. The larger ones among them had had about 50 to 65 starts on PET-MAD, where later ones have 112."], "formation_energy_eV": {"reaction": "Sc(solid) + 2 CH4(g) + NH3(g) → Sc(N(CH3)2)* + 2.5 H2(g)", "rev-vdW-DF2": 1.25, "r²SCAN+rVV10": 1.37, "optB88-vdW": 1.09, "RPBE": 2.24, "range": "1.15 eV, 77% of their mean size (0.28 eV without RPBE)", "signs": "agree"}, "in_rev-vdW-DF2": {"bonded": "Sc to 4 Sc and 1 Si; N to 1 Sc", "bonds_to_the_slab_Å": {"Sc1–Si(s)": [2.6], "Sc1–Sc(s)": [3.19, 3.33, 3.38, 3.48], "N6–Sc(s)": [2.28]}, "own_bonds_Å": {"Sc1–N6": 2.15, "C2–N6": 1.47, "N6–C7": 1.47}, "bader_charge_e": -0.07, "bader_charges_e": {"Sc1": 0.69, "C2": 0.28, "N6": -1.22, "C7": 0.29}, "work_function_eV": {"clean": 2.93, "with_it": 2.99}, "d_band_centre_of_the_bonded_atoms_when_clean_eV": 1.38, "moment_of_the_cell_μB": 0.55, "largest_move_of_a_slab_atom_Å": 0.15, "wavenumbers_cm-1": "58 70 79 102 124 178 188 204 225 233 359 464 874 1026 1059 1090 1111 1195 1376 1400 1407 1418 1437 1451 2828 2841 2862 2874 2964 2970", "structure_Å": "Sc1 0.00 0.00 2.10; C2 -1.06 -2.68 3.07; H3 -1.98 -2.28 2.63; H4 -1.06 -2.46 4.16; H5 -1.10 -3.79 2.98; N6 0.12 -2.12 2.40; C7 1.33 -2.56 3.11; H8 1.28 -2.30 4.19; H9 2.23 -2.09 2.68; H10 1.46 -3.66 3.05; Si(s) -0.04 0.14 -0.50; Sc(s) 0.17 -2.52 0.15; Sc(s) -0.27 2.80 0.06; Sc(s) -2.70 0.18 0.07; Sc(s) 2.63 0.18 0.06"}, "run_times": ["a search for a fragment's poses with the learned potential PET-MAD (74 atoms): 372 s on 16 vCPUs (Intel Xeon).", "relaxations with a learned potential, and not DFT (74 atoms): 31 s on one shared H100.", "rev-vdW-DF2 relaxation of a slab, 5 runs (64 to 74 atoms): 66 to 2,974 s each on 16 vCPUs (Intel Xeon).", "rev-vdW-DF2 single point on a slab, with a search for lower electronic states, 3 runs (64 to 74 atoms): 44 to 1,138 s each on 16 vCPUs (Intel Xeon).", "r²SCAN+rVV10 single point on a slab, with a search for lower electronic states, 2 runs (64 to 74 atoms): 309 to 675 s each on 16 vCPUs (Intel Xeon).", "optB88-vdW single point on a slab, with a search for lower electronic states, 2 runs (64 to 74 atoms): 57 to 315 s each on 16 vCPUs (AMD EPYC, Intel Xeon).", "RPBE single point on a slab, with a search for lower electronic states, 2 runs (64 to 74 atoms): 38 to 283 s each on 16 vCPUs (AMD EPYC).", "rev-vdW-DF2 force constants of an adsorbate by finite differences in the DFT code, 2 runs (74 atoms): 1,190 to 1,774 s each on 16 vCPUs (Intel Xeon)."]}